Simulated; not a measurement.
{"formula": "NbTe2", "space_group": "C2/m", "property": "lattice thermal conductivity", "of": {"temperature_K": 600}, "method": {"name": "the phonons' Boltzmann equation with three-phonon, four-phonon and isotope scattering but none by electrons, and wave-like tunnelling between branches, on forces from r²SCAN+rVV10", "program": "The DFT code, phono3py 4.13 and FourPhonon 1.3, with our own scripts for the force constants", "known_error": "In our test on six metals, against the lattice's part in published calculations that have the electrons' scattering, three came within 15% and three were about 2 to 4 times too high, and four carbides and nitrides that we checked for their high values were 4 to 9 times too high."}, "notes": ["The conductivity is a mean over directions, for the perfect lattice as it is at 0 K, whether or not that survives to this temperature.", "The force constants were fitted to the forces in 158 randomly displaced supercells, without the long-range forces of Born charges, which need a gap.", "Across weak bonds the value is the least sure: in three layered crystals, other random supercells moved it by 11 to 24%, and the ratio of the best direction to the worst by up to 37%.", "The strongest bonds set the cubic forces' share, which says little of a loosely held atom.", "The carriers' medians are weighted by the heat that each mode carries, and that of the free path needn't be the product of the other two. These medians follow whichever modes still carry the heat, so more scattering can raise them.", "The carriers' speed along a direction is only its part that way, and the figures that name no direction are of the mean.", "Branches are counted from the lowest at each wavevector.", "The phonons' mesh has 1,190 wavevectors, and a listed mode's share of the heat is that of all its equivalent wavevectors together. The modes nearest Γ also stand for the longer waves that the mesh misses, so their shares, and those of the lowest frequencies, depend on the mesh.", "Tunnelling between branches is in the conductivity, and is left out of the shares of the heat and of the medians. Tunnelling isn't calculated again for any figure in grains, with one isotope or without four-phonon scattering.", "The grains' walls are taken to scatter every phonon.", "The heat capacity and the diffusivity too are the vibrations' alone.", "The supercells' electrons are smeared by 0.2 eV, which weakens any anomaly that comes from the Fermi surface.", "Wavevectors q are in the reciprocal axes of the conventional cell.", "The values leave out spin–orbit coupling."], "caution": "Some of these results are doubtful; see the notes after them.", "structure": {"cell": {"a": 14.75, "b": 3.677, "c": 9.444, "beta": 110.59}, "sites": [["Nb", "2a", 0, 0, 0], ["Nb", "4i", 0.362, 0, 0.7106], ["Te", "4i", 0.004, 0, 0.3067], ["Te", "4i", 0.2956, 0, 0.381], ["Te", "4i", 0.3516, 0, 0.9874]], "relaxed_in": "r²SCAN+rVV10", "starting_structure": "a measured one from the Crystallography Open Database"}, "values": {"conductivity_W_per_m_K": 2.5, "conductivity_by_axis_W_per_m_K": {"a": 1.4, "b": 3.2, "c": 1.9}, "principal_conductivities_W_per_m_K": [0.82, 3.2, 3.3], "isotopically_pure_conductivity_W_per_m_K": 2.5, "conductivity_in_100_nm_grains_W_per_m_K": 1.9, "lattice_thermal_diffusivity_mm2_per_s": 1.6, "isochoric_heat_capacity_MJ_per_m3_K": 1.54, "heat_carriers": {"median_free_path_nm": 17, "median_speed_km_per_s": 1.8, "median_lifetime_ps": 9.7, "percent_of_heat_capacity_that_carries_half_the_heat": 2.3}, "heat_carriers_along_the_best_direction": {"median_speed_km_per_s": 1.7, "median_lifetime_ps": 12, "percent_of_heat_capacity_that_carries_half_the_heat": 0.93}, "heat_carriers_along_the_worst_direction": {"median_speed_km_per_s": 1.0, "median_lifetime_ps": 22, "percent_of_heat_capacity_that_carries_half_the_heat": 0.36}, "frequency_below_which_heat_is_carried_cm-1": {"50%": 42, "90%": 91}, "percent_of_heat_by_frequency_cm-1": {"0 to 20": 16, "20 to 40": 32, "40 to 60": 20, "60 to 80": 17, "80 to 100": 8, "100 to 120": 2, "120 to 140": 2, "over 140": 3}, "percent_of_heat_by_branch": {"1": 18, "2": 22, "3": 26, "4": 9, "5": 8, "6": 3, "7 to 27": 13}, "modes_that_carry_the_most_heat": [{"branch": 3, "at": "q = (1/5, 0, 0)", "equivalent_wavevectors": 2, "frequency_cm-1": 15, "speed_km_per_s": 3.4, "lifetime_ps": 84, "percent_of_heat": 2.0}, {"branch": 3, "at": "q = (0, 1/17, 1/7)", "equivalent_wavevectors": 4, "frequency_cm-1": 28, "speed_km_per_s": 3.7, "lifetime_ps": 31, "percent_of_heat": 1.7}, {"branch": 3, "at": "q = (0, 1/17, 0)", "equivalent_wavevectors": 2, "frequency_cm-1": 18, "speed_km_per_s": 3.2, "lifetime_ps": 62, "percent_of_heat": 1.6}, {"branch": 3, "at": "q = (0, 0, 1/7)", "equivalent_wavevectors": 2, "frequency_cm-1": 21, "speed_km_per_s": 3.9, "lifetime_ps": 44, "percent_of_heat": 1.6}, {"branch": 3, "at": "q = (1/5, 1/17, 0)", "equivalent_wavevectors": 4, "frequency_cm-1": 27, "speed_km_per_s": 3.6, "lifetime_ps": 27, "percent_of_heat": 1.4}, {"branch": 3, "at": "q = (1/5, 1/17, −1/7)", "equivalent_wavevectors": 4, "frequency_cm-1": 23, "speed_km_per_s": 2.8, "lifetime_ps": 40, "percent_of_heat": 1.3}, {"branch": 2, "at": "q = (0, 0, 1/7)", "equivalent_wavevectors": 2, "frequency_cm-1": 11, "speed_km_per_s": 2.3, "lifetime_ps": 89, "percent_of_heat": 1.0}, {"branch": 2, "at": "q = (1/5, 1/17, 0)", "equivalent_wavevectors": 4, "frequency_cm-1": 14, "speed_km_per_s": 2.0, "lifetime_ps": 62, "percent_of_heat": 1.0}], "heat_capacity_weighted_anharmonic_linewidth_percent_of_frequency": 2.5, "cubic_forces_at_classical_thermal_displacements_percent_of_harmonic": 23, "four_phonon_percent_of_heat_carrying_phonons_scattering": 10, "tunnelling_percent_of_conductivity": 4}, "ground_state": {"method": "r²SCAN+rVV10", "program": "dft", "energy_above_hull_meV_per_atom": 0, "magnetic_order": "none"}, "notes_on_the_results": {"notes": ["Its phonons live so long that scattering by electrons, which is left out, may well dominate. So the conductivity may be several times too high, and fall too fast with temperature.", "The direction of the lowest principal value lies 27° from a.", "In r²SCAN+rVV10 the crystal has no gap, or one of under 0.1 eV. Heat that electrons carry, which is most of a good metal's, is left out, and so is their scattering of phonons. In our test, InAs, InSb and black phosphorus, whose calculated gaps are under 0.1 eV, came within 13% of their measured conductivities. Cu, TiC and θ-TaN came within 15% of the lattice's part in published calculations that have that scattering, but W was 4 times as high. Al was about 2 to 3.5 times as high as published even without it. TiN, HfN, TaC and NbC, which were checked for their high values, were 4 to 9 times as high as published lattice parts.", "The conductivity would be 14% higher without four-phonon scattering, and 2% lower in the relaxation-time approximation.", "Our own correction for the longest sound waves, which phono3py's mesh samples poorly, gives 8% of the conductivity.", "A separate calculation of its harmonic spectrum, by frozen waves, found no imaginary mode at its own wavevectors."]}, "run_times": {"this_property": ["Drawing of randomly displaced supercells: 1 s on 4 vCPUs (Intel Xeon).", "r²SCAN+rVV10 single point, 162 runs: from 14 s (27 atoms, 3×3×3 k-mesh) to 63 s (45 atoms, 24 k-points) on 16 vCPUs, summing to 80 min.", "phono3py and FourPhonon, phonon Boltzmann transport with three-phonon scattering and randomly sampled four-phonon processes, after a fit of force constants to given forces (9 atoms, 1,190 three-phonon q-points): 5.7 min on 16 vCPUs (AMD EPYC).", "Together these used 23 vCPU-hours."]}}